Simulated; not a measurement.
{"formula": "Ta2Al", "space_group": "P4_2/mnm", "property": "relaxed structure and ground state", "method": {"name": "PBEsol", "program": "dft", "in_general": "The crystal is relaxed with density functional theory in a plane-wave PAW code, using PBEsol, a GGA functional, with spin. DFT starts from a learned potential's guess (PET-MAD or PET-OMat) where that lies near the starting structure, and from the starting structure too where the guess goes far. A few collinear magnetic orders are tried wherever a moment survives, and the relaxation keeps the starting symmetry unless such an order lowers it. All this is at 0 K, for perfectly ordered crystals, without zero-point energy, spin–orbit coupling, a Hubbard U or long-range dispersion forces."}, "values": {"volume_Å3_per_atom": 16.7, "density_g_per_cm3": 12.89, "formation_energy_eV_per_atom": -0.245, "band_gap_eV": 0.0, "magnetic_order": "none"}, "structure": {"cell": {"a": 9.852, "c": 5.162}, "sites": [["Ta", "4f", 0.3975, 0.3975, 0], ["Ta", "8i", 0.1291, 0.4644, 0], ["Ta", "8j", 0.1815, 0.1815, 0.2519], ["Al", "2a", 0, 0, 0], ["Al", "8i", 0.0665, 0.7374, 0]], "relaxed_in": "PBEsol", "starting_structure": "a calculated one from the Materials Project", "before_relaxation": {"space_group": "P4_2/mnm", "cell": {"a": 9.905, "c": 5.195}, "sites": [["Ta", "4f", 0.398, 0.398, 0], ["Ta", "8i", 0.1292, 0.4642, 0], ["Ta", "8j", 0.1814, 0.1814, 0.2518], ["Al", "2a", 0, 0, 0], ["Al", "8i", 0.0664, 0.7376, 0]]}}, "notes_on_the_results": {"notes": ["Relaxed Ta₂Al: space group P4_2/mnm, 30 atoms in the primitive cell, 16.70 Å³ per atom, 12.89 g/cm³", "Neighbours: Ta1 has 9 Ta at 2.73 to 3.28 Å and 6 Al (2 at 2.95 and 4 at 3.05 Å). Ta2 has 10 Ta (2 at 2.64 to 2.73 and 8 at 3.11 to 3.18 Å) and 4 Al (1 at 2.76, 1 at 2.77 and 2 at 2.81 Å). Ta3 has 9 Ta (2 at 2.56 to 2.60 and 7 at 3.11 to 3.28 Å) and 5 Al (1 at 2.84, 2 at 2.85 and 2 at 2.88 Å). Al1 has 4 Al at 2.67 Å and 8 Ta (4 at 2.84 and 4 at 2.95 Å) [icosahedron]. Al2 has 2 Al at 2.67 and 2.73 Å and 10 Ta at 2.76 to 3.05 Å [icosahedron].", "Formation energy: −0.245 eV per atom, from bcc Ta (space group Im-3m) and fcc Al (space group Fm-3m).", "Magnetism: no moments. No lower state came from starting with parallel spins.", "Band gap (PBEsol): none, so it is a metal. The density of states at the Fermi level, averaged over about 0.1 eV, is 0.55 per eV per atom."]}, "run_times": {"this_calculation": ["The learned potential PET-MAD, first guess at the structure, which DFT may not use (30 atoms): 12 s on 4 vCPUs (Intel Xeon).", "PBEsol single point, 4 runs (30 atoms): from 27 s (72 k-points, light settings) to 50 s (72 k-points, spin-polarised, light settings) on 4 vCPUs (Intel Xeon), summing to 2.4 min.", "PBEsol single point (30 atoms, 180 k-points): 23 s on 16 vCPUs (Intel Xeon).", "PBEsol relaxation (30 atoms, 72 k-points, 5 steps): 16 s on 16 vCPUs (Intel Xeon).", "PBEsol single point with band energies (30 atoms, 90 k-points, bands at 72 k-points): 27 s on 16 vCPUs (Intel Xeon).", "Together these used 28 vCPU-minutes."]}}